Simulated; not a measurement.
{"formula": "YTiO3", "space_group": "Cc", "property": "Bader charges", "method": {"name": "r²SCAN+U (U = 1.4 eV on Ti), with Bader's analysis of the density", "program": "our DFT code", "known_error": "In our tests on over 100 crystals, our DFT code's and VASP's mean charges of an element differed by 0.01 e in the median, and by about 0.3 e at most, in perchlorates, where our DFT code's match a calculation with all the electrons."}, "notes": ["Sites are numbered by element in the order of the structure's list, and are given only where an element's atoms differ by 0.05 e or more.", "A Bader charge is not an oxidation state: in a salt it's usually smaller, and in an alloy it also counts how the atoms share the space.", "Our own script averages the atoms' charges, and gives any maximum of the density on a bond between two like atoms of a non-metal or metalloid to those atoms.", "The remaining notes are on the crystal's structure and ground state.", "r²SCAN+U can choose the wrong magnetic order, or give one to a crystal that really has none.", "A U can give moments to a compound with one d electron that really has none, as it does the metal SrVO₃, and VO₂, whose ions really pair.", "With a U, an order of the d orbitals can distort a crystal far more than it really does."], "caution": "The crystal's structure or ground state is in some doubt; see the notes after the results.", "values": {"mean_charges_e": {"Y": 2.24, "Ti": 1.94, "O": -1.39}, "charges_of_unlike_sites_e": {"Ti1": 1.91, "Ti2": 1.95, "Ti3": 1.97, "O1": -1.35, "O2": -1.4, "O3": -1.37, "O4": -1.44, "O5": -1.43, "O6": -1.4, "O7": -1.36, "O8": -1.4, "O9": -1.4}, "mean_basin_volumes_Å3": {"Y": 12.0, "Ti": 9.6, "O": 14.1}}, "structure": {"cell": {"a": 10.591, "b": 6.117, "c": 11.811, "beta": 90.35}, "sites": [["Y", "4a", 0, 0.0021, 0], ["Y", "4a", 0.1618, 0.4982, 0.4586], ["Y", "4a", 0.3275, 0.0033, 0.0019], ["Ti", "4a", 0.1846, 0.1871, 0.7336], ["Ti", "4a", 0.3304, 0.3902, 0.2338], ["Ti", "4a", 0.4692, 0.1922, 0.734], ["O", "4a", 0.0047, 0.0045, 0.7166], ["O", "4a", 0.0064, 0.345, 0.0734], ["O", "4a", 0.158, 0.492, 0.2585], ["O", "4a", 0.1631, 0.1481, 0.9036], ["O", "4a", 0.1641, 0.193, 0.5625], ["O", "4a", 0.3184, 0.3535, 0.0717], ["O", "4a", 0.3299, 0.0105, 0.2122], ["O", "4a", 0.3444, 0.3228, 0.3923], ["O", "4a", 0.4808, 0.1782, 0.8961]], "relaxed_in": "r²SCAN+U (U = 1.4 eV on Ti)", "starting_structure": "a calculated one from the Alexandria database"}, "ground_state": {"method": "r²SCAN+U", "program": "our DFT code", "energy_above_hull_meV_per_atom": 43, "magnetic_order": "antiferromagnetic", "kind_of_order_is_decided_in_this_method": false}, "notes_on_the_results": {"notes": ["The remaining notes are on the crystal's structure and ground state.", "The crystal's relaxation began in space group P6_3cm with 30 atoms in the primitive cell, and didn't keep that symmetry.", "The crystal lies 43 meV per atom above another structure of this formula, a measured one (COD 2101923) in space group Pnma.", "The magnetic order is undecided, since the lowest states are too close to rank with confidence."]}, "run_times": {"this_property": ["Our DFT code, r²SCAN+U single point with Bader charges (30 atoms, 96 k-points, spin-polarised): 6.2 min on 16 vCPUs (AMD EPYC)."]}}